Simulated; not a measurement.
{"series": "Core levels after adsorption of SiF4 on hydroxylated HfO₂", "what_changes": "its form and face", "about": "These values are gathered from the members' own records, and the series may have further members that aren't given here. A pair of members is compared in the methods that have both. The methods disagree on it if two put it in opposite orders, each by more than any stated margin, and it's otherwise too close to tell if one is within that margin. Signs are counted likewise. A percentage is null where the mean size is within the margin. Agreement between methods doesn't show that they're right.", "quantities": [{"quantity": "Si 2p3/2 binding energy from the clean face's vacuum level, in eV", "methods_and_checks": ["Plane-wave PAW DFT in VASP 6.6.1, as the difference of total energies with and without a core hole, corrected on a surface for the hole's periodic images. Each functional takes the same structure, which r²SCAN+rVV10 in our DFT code relaxed, mostly from a learned potential's proposal. Each element's binding energies are tied to one measured line, so the functionals' agreement on their size shows little, and it's their changes between members that test them. The runs have a frozen core, and on our test molecules r²SCAN's 2p shifts of Al, Si, P and S were on average 6 to 7% larger than all-electron PySCF's, by up to 0.6 eV, and some metals' were off by as large a share or more. A small shift whose initial- and final-state parts nearly cancel can be off by a larger one. A member with unlike atoms of an element gives the sort that its note names. Unless the quantity names an element, that atom can be of another element from one member to the next, as the one that binds comes first. Outside metals each face has its own zero, its vacuum level, so a change of binding energy between faces includes that of their potentials, and spectra wouldn't show it as it stands. Members can differ in their site and coverage, and their own records have the known errors."], "members": [{"member": "hydroxylated monoclinic HfO₂(-111), with 2.3 terminal OH and 2.3 bridging OH per nm²", "note": "2p3/2 of Si in SiF4, bonded to 4 F, and to 2 O of the surface; its sort is unchecked against measurements", "r²SCAN": 108.45, "HSE06": 108.5, "PBEsol": 108.12}, {"member": "hydroxylated monoclinic HfO₂(001), with 7.6 bridging OH per nm²", "note": "2p3/2 of Si in SiF4, bonded to 4 F, and to O of the surface; its sort is unchecked against measurements", "r²SCAN": 108.75, "HSE06": 108.84, "PBEsol": 108.42}, {"member": "amorphous HfO₂ with 6.7 OH per nm²", "note": "2p3/2 of Si in SiF4, bonded to 4 F, and to 2 O of the surface; its sort is unchecked against measurements", "r²SCAN": 108.0, "HSE06": 108.07, "PBEsol": 107.65}], "agreement": {"margin": 0.1, "all methods": {"on_each_member's_sign": {"agree": 3, "disagree": 0}, "on_each_pair's_order": {"agree": 3, "disagree": 0}}, "HSE06 against r²SCAN": {"on_each_member's_sign": {"agree": 3, "disagree": 0}, "on_each_pair's_order": {"agree": 3, "disagree": 0}, "mean_difference": 0.07, "mean_absolute_difference_as_percent_of_the_mean_size": 0.1, "mean_absolute_difference_in_changes_between_members_as_percent_of_their_mean_size": 5.3}, "PBEsol against r²SCAN": {"on_each_member's_sign": {"agree": 3, "disagree": 0}, "on_each_pair's_order": {"agree": 3, "disagree": 0}, "mean_difference": -0.337, "mean_absolute_difference_as_percent_of_the_mean_size": 0.3, "mean_absolute_difference_in_changes_between_members_as_percent_of_their_mean_size": 2.7}}}, {"quantity": "shift from free SiF4's Si bonded to 4 F, in eV", "methods_and_checks": ["Plane-wave PAW DFT in VASP 6.6.1, as the difference of total energies with and without a core hole, corrected on a surface for the hole's periodic images. Each functional takes the same structure, which r²SCAN+rVV10 in our DFT code relaxed, mostly from a learned potential's proposal. Each element's binding energies are tied to one measured line, so the functionals' agreement on their size shows little, and it's their changes between members that test them. The runs have a frozen core, and on our test molecules r²SCAN's 2p shifts of Al, Si, P and S were on average 6 to 7% larger than all-electron PySCF's, by up to 0.6 eV, and some metals' were off by as large a share or more. A small shift whose initial- and final-state parts nearly cancel can be off by a larger one. A member with unlike atoms of an element gives the sort that its note names. Unless the quantity names an element, that atom can be of another element from one member to the next, as the one that binds comes first. Outside metals each face has its own zero, its vacuum level, so a change of binding energy between faces includes that of their potentials, and spectra wouldn't show it as it stands. Members can differ in their site and coverage, and their own records have the known errors."], "members": [{"member": "hydroxylated monoclinic HfO₂(-111), with 2.3 terminal OH and 2.3 bridging OH per nm²", "note": "2p3/2 of Si in SiF4, bonded to 4 F, and to 2 O of the surface; counted from free SiF4's Si bonded to 4 F; its sort is unchecked against measurements", "r²SCAN": -3.43, "HSE06": -3.47, "PBEsol": -3.48}, {"member": "hydroxylated monoclinic HfO₂(001), with 7.6 bridging OH per nm²", "note": "2p3/2 of Si in SiF4, bonded to 4 F, and to O of the surface; counted from free SiF4's Si bonded to 4 F; its sort is unchecked against measurements", "r²SCAN": -3.13, "HSE06": -3.13, "PBEsol": -3.17}, {"member": "amorphous HfO₂ with 6.7 OH per nm²", "note": "2p3/2 of Si in SiF4, bonded to 4 F, and to 2 O of the surface; counted from free SiF4's Si bonded to 4 F; its sort is unchecked against measurements", "r²SCAN": -3.88, "HSE06": -3.91, "PBEsol": -3.94}], "agreement": {"margin": 0.1, "all methods": {"on_each_member's_sign": {"agree": 3, "disagree": 0}, "on_each_pair's_order": {"agree": 3, "disagree": 0}}, "HSE06 against r²SCAN": {"on_each_member's_sign": {"agree": 3, "disagree": 0}, "on_each_pair's_order": {"agree": 3, "disagree": 0}, "mean_difference": -0.0233, "mean_absolute_difference_as_percent_of_the_mean_size": 0.7, "mean_absolute_difference_in_changes_between_members_as_percent_of_their_mean_size": 5.3}, "PBEsol against r²SCAN": {"on_each_member's_sign": {"agree": 3, "disagree": 0}, "on_each_pair's_order": {"agree": 3, "disagree": 0}, "mean_difference": -0.05, "mean_absolute_difference_as_percent_of_the_mean_size": 1.4, "mean_absolute_difference_in_changes_between_members_as_percent_of_their_mean_size": 2.7}}}, {"quantity": "F 1s binding energy from the clean face's vacuum level, in eV", "methods_and_checks": ["Plane-wave PAW DFT in VASP 6.6.1, as the difference of total energies with and without a core hole, corrected on a surface for the hole's periodic images. Each functional takes the same structure, which r²SCAN+rVV10 in our DFT code relaxed, mostly from a learned potential's proposal. Each element's binding energies are tied to one measured line, so the functionals' agreement on their size shows little, and it's their changes between members that test them. The runs have a frozen core, and on our test molecules r²SCAN's 2p shifts of Al, Si, P and S were on average 6 to 7% larger than all-electron PySCF's, by up to 0.6 eV, and some metals' were off by as large a share or more. A small shift whose initial- and final-state parts nearly cancel can be off by a larger one. A member with unlike atoms of an element gives the sort that its note names. Unless the quantity names an element, that atom can be of another element from one member to the next, as the one that binds comes first. Outside metals each face has its own zero, its vacuum level, so a change of binding energy between faces includes that of their potentials, and spectra wouldn't show it as it stands. Members can differ in their site and coverage, and their own records have the known errors."], "members": [{"member": "hydroxylated monoclinic HfO₂(-111), with 2.3 terminal OH and 2.3 bridging OH per nm²", "note": "1s of F in SiF4, bonded to Si, and to Hf of the surface; its sort is unchecked against measurements", "r²SCAN": 690.75, "HSE06": 690.68, "PBEsol": 690.69}, {"member": "hydroxylated monoclinic HfO₂(001), with 7.6 bridging OH per nm²", "note": "1s of F in SiF4, bonded to Si, and to Hf of the surface; its sort is unchecked against measurements", "r²SCAN": 690.69, "HSE06": 690.63, "PBEsol": 690.64}, {"member": "amorphous HfO₂ with 6.7 OH per nm²", "note": "1s of F in SiF4, bonded to Si, and to Hf of the surface; its sort is unchecked against measurements", "r²SCAN": 690.21, "HSE06": 690.15, "PBEsol": 690.14}], "agreement": {"margin": 0.1, "all methods": {"on_each_member's_sign": {"agree": 3, "disagree": 0}, "on_each_pair's_order": {"agree": 2, "disagree": 0, "too_close_to_tell": 1}}, "HSE06 against r²SCAN": {"on_each_member's_sign": {"agree": 3, "disagree": 0}, "on_each_pair's_order": {"agree": 2, "disagree": 0, "too_close_to_tell": 1}, "mean_difference": -0.0633, "mean_absolute_difference_as_percent_of_the_mean_size": 0.0, "mean_absolute_difference_in_changes_between_members_as_percent_of_their_mean_size": 1.9}, "PBEsol against r²SCAN": {"on_each_member's_sign": {"agree": 3, "disagree": 0}, "on_each_pair's_order": {"agree": 2, "disagree": 0, "too_close_to_tell": 1}, "mean_difference": -0.06, "mean_absolute_difference_as_percent_of_the_mean_size": 0.0, "mean_absolute_difference_in_changes_between_members_as_percent_of_their_mean_size": 3.7}}}, {"quantity": "shift from free SiF4's F bonded to Si, in eV", "methods_and_checks": ["Plane-wave PAW DFT in VASP 6.6.1, as the difference of total energies with and without a core hole, corrected on a surface for the hole's periodic images. Each functional takes the same structure, which r²SCAN+rVV10 in our DFT code relaxed, mostly from a learned potential's proposal. Each element's binding energies are tied to one measured line, so the functionals' agreement on their size shows little, and it's their changes between members that test them. The runs have a frozen core, and on our test molecules r²SCAN's 2p shifts of Al, Si, P and S were on average 6 to 7% larger than all-electron PySCF's, by up to 0.6 eV, and some metals' were off by as large a share or more. A small shift whose initial- and final-state parts nearly cancel can be off by a larger one. A member with unlike atoms of an element gives the sort that its note names. Unless the quantity names an element, that atom can be of another element from one member to the next, as the one that binds comes first. Outside metals each face has its own zero, its vacuum level, so a change of binding energy between faces includes that of their potentials, and spectra wouldn't show it as it stands. Members can differ in their site and coverage, and their own records have the known errors."], "members": [{"member": "hydroxylated monoclinic HfO₂(-111), with 2.3 terminal OH and 2.3 bridging OH per nm²", "note": "1s of F in SiF4, bonded to Si, and to Hf of the surface; counted from free SiF4's F bonded to Si; its sort is unchecked against measurements", "r²SCAN": -3.82, "HSE06": -3.87, "PBEsol": -3.84}, {"member": "hydroxylated monoclinic HfO₂(001), with 7.6 bridging OH per nm²", "note": "1s of F in SiF4, bonded to Si, and to Hf of the surface; counted from free SiF4's F bonded to Si; its sort is unchecked against measurements", "r²SCAN": -3.88, "HSE06": -3.92, "PBEsol": -3.88}, {"member": "amorphous HfO₂ with 6.7 OH per nm²", "note": "1s of F in SiF4, bonded to Si, and to Hf of the surface; counted from free SiF4's F bonded to Si; its sort is unchecked against measurements", "r²SCAN": -4.36, "HSE06": -4.41, "PBEsol": -4.39}], "agreement": {"margin": 0.1, "all methods": {"on_each_member's_sign": {"agree": 3, "disagree": 0}, "on_each_pair's_order": {"agree": 2, "disagree": 0, "too_close_to_tell": 1}}, "HSE06 against r²SCAN": {"on_each_member's_sign": {"agree": 3, "disagree": 0}, "on_each_pair's_order": {"agree": 2, "disagree": 0, "too_close_to_tell": 1}, "mean_difference": -0.0467, "mean_absolute_difference_as_percent_of_the_mean_size": 1.2, "mean_absolute_difference_in_changes_between_members_as_percent_of_their_mean_size": 1.9}, "PBEsol against r²SCAN": {"on_each_member's_sign": {"agree": 3, "disagree": 0}, "on_each_pair's_order": {"agree": 2, "disagree": 0, "too_close_to_tell": 1}, "mean_difference": -0.0167, "mean_absolute_difference_as_percent_of_the_mean_size": 0.4, "mean_absolute_difference_in_changes_between_members_as_percent_of_their_mean_size": 5.6}}}, {"quantity": "shift from the substrate's own line, of a surface atom that the species has changed, in eV", "methods_and_checks": ["Plane-wave PAW DFT in VASP 6.6.1, as the difference of total energies with and without a core hole, corrected on a surface for the hole's periodic images. Each functional takes the same structure, which r²SCAN+rVV10 in our DFT code relaxed, mostly from a learned potential's proposal. Each element's binding energies are tied to one measured line, so the functionals' agreement on their size shows little, and it's their changes between members that test them. The runs have a frozen core, and on our test molecules r²SCAN's 2p shifts of Al, Si, P and S were on average 6 to 7% larger than all-electron PySCF's, by up to 0.6 eV, and some metals' were off by as large a share or more. A small shift whose initial- and final-state parts nearly cancel can be off by a larger one. A member with unlike atoms of an element gives the sort that its note names. Unless the quantity names an element, that atom can be of another element from one member to the next, as the one that binds comes first. Outside metals each face has its own zero, its vacuum level, so a change of binding energy between faces includes that of their potentials, and spectra wouldn't show it as it stands. Members can differ in their site and coverage, and their own records have the known errors."], "members": [{"member": "hydroxylated monoclinic HfO₂(-111), with 2.3 terminal OH and 2.3 bridging OH per nm²", "note": "4f7/2 of surface Hf bonded to 6 O, and to F of the species; its sort is unchecked against measurements", "r²SCAN": 0.32, "HSE06": 0.35, "PBEsol": 0.31}, {"member": "hydroxylated monoclinic HfO₂(001), with 7.6 bridging OH per nm²", "note": "4f7/2 of surface Hf bonded to 6 O, and to F of the species; its sort is unchecked against measurements", "r²SCAN": 0.37, "HSE06": 0.39, "PBEsol": 0.35}, {"member": "amorphous HfO₂ with 6.7 OH per nm²", "note": "4f7/2 of surface Hf bonded to 6 O, and to F of the species; its sort is unchecked against measurements", "r²SCAN": 0.72, "HSE06": 0.77, "PBEsol": 0.67}], "agreement": {"margin": 0.1, "all methods": {"on_each_member's_sign": {"agree": 3, "disagree": 0}, "on_each_pair's_order": {"agree": 2, "disagree": 0, "too_close_to_tell": 1}}, "HSE06 against r²SCAN": {"on_each_member's_sign": {"agree": 3, "disagree": 0}, "on_each_pair's_order": {"agree": 2, "disagree": 0, "too_close_to_tell": 1}, "mean_difference": 0.0333, "mean_absolute_difference_as_percent_of_the_mean_size": 7.1, "mean_absolute_difference_in_changes_between_members_as_percent_of_their_mean_size": 7.5}, "PBEsol against r²SCAN": {"on_each_member's_sign": {"agree": 3, "disagree": 0}, "on_each_pair's_order": {"agree": 2, "disagree": 0, "too_close_to_tell": 1}, "mean_difference": -0.0267, "mean_absolute_difference_as_percent_of_the_mean_size": 5.7, "mean_absolute_difference_in_changes_between_members_as_percent_of_their_mean_size": 10.0}}}]}